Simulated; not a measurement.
{"formula": "BaMnCl4", "space_group": "I4_1/amd", "property": "band gap", "method": {"name": "HSE06, without phonons or spin–orbit coupling", "program": "dft"}, "notes": ["Excitations within a partly filled d shell can absorb light far below this gap.", "The remaining notes are on the crystal's structure and ground state.", "r²SCAN+U+rVV10 can choose the wrong magnetic order, or give one to a crystal that really has none."], "values": {"band_gap_eV": 5.83, "gap_type": "direct", "valence_top_at": "Γ", "conduction_bottom_at": "Γ", "least_direct_gap_eV": 5.83, "sizes_of_the_largest_moments_within_atomic_spheres_μB": {"Mn": 4.34}}, "structure": {"origin_choice": 2, "cell": {"a": 9.647, "c": 8.461}, "sites": [["Ba", "4a", 0, 0.75, 0.125], ["Mn", "4b", 0, 0.25, 0.375], ["Cl", "16h", 0, 0.0657, 0.1914]], "relaxed_in": "r²SCAN+U+rVV10 (U = 1.7 eV on Mn)", "starting_structure": "a calculated one from the Alexandria database"}, "ground_state": {"method": "r²SCAN+U+rVV10", "program": "dft", "energy_above_hull_meV_per_atom": 79, "band_gap_eV": 5.0, "magnetic_order": "antiferromagnetic"}, "notes_on_the_results": {"on_the_method": {"known_error": "We have no test on such salts of divalent manganese, and in our tests on ten ionic halides without moments, to which it gave 4 to 6 eV, HSE06 was 1.1 to 2.6 eV narrower than the measured band gap."}}, "run_times": {"this_property": ["HSE06 single point with band energies (12 atoms, 3×3×3 k-mesh, bands at 5 k-points, spin-polarised): 67 s on 16 vCPUs (Intel Xeon)."]}}